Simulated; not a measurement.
{"formula": "Ti5Co3", "space_group": "P6_3/mcm", "property": "relaxed structure and formation energy", "method": {"name": "r²SCAN", "program": "dft", "known_error": "On magnetic metals in our tests, it missed measured formation enthalpies by 0.08 eV per atom and volumes by 2% on average. Its competing phases and elements may have used any of our builds. Put on one zero, their energies agreed within 0.13 meV per atom in nine of ten, but about one magnetic run in fifty ended in another state."}, "notes": ["A learned potential took the relaxation's first steps, and DFT finished it. No distortion of lower symmetry was looked for, except any that an order of spins or orbitals brings, so the crystal may be unstable against one.", "The hull is built from a list of measured and predicted phases of these elements, in the same method. Most of those were relaxed by a learned potential and then loosely by DFT, which in a few left the potential's cell as it was.", "In our tests the cohesive energies of 22 transition metals missed by 0.4 eV per atom on average, and a compound carries its elements' errors in proportion.", "The states at the Fermi level are averaged over about 0.1 eV.", "A label such as Ti1 counts that element's sites, in the structure's order.", "The formation energy is relative to ω-Ti (lower in r²SCAN than its usual form) and ferromagnetic fcc Co (lower in r²SCAN than its usual form).", "r²SCAN puts the magnetic metals Cr, Fe and Co too low in energy beside many of their compounds, so one that has been made can seem unstable, most of all where that element is among its competing phases. In our tests, the formation energies of CoSb, Co₂P, Zr₂Co, HfCo₂, FeGe, FeSi and Cr₃Si lay about 0.1 to 0.2 eV per atom above measured ones, but those of Pt's alloys with Cr or Fe (CrPt₃, FePt, FePt₃ and Fe₃Pt) lay about as far below."], "caution": "Some of these results are doubtful; see the notes after them.", "values": {"formation_energy_eV_per_atom": -0.18, "energy_above_hull_meV_per_atom": 127, "cohesive_energy_eV_per_atom": 4.88, "band_gap_eV": 0.0, "states_at_fermi_level_per_eV_per_atom": 1.06, "unenhanced_sommerfeld_coefficient_mJ_per_K2_per_mol_of_atoms": 2.49, "density_g_per_cm3": 6.15, "volume_Å3_per_atom": 14.04, "magnetic_order": "ferrimagnetic", "kind_of_order_is_decided_in_this_method": false, "net_moment_μB_per_formula_unit": 0.82, "dimensions_of_bonding": 3, "is_polar": false, "nearest_neighbours_Å": {"Ti–Ti": 2.48, "Ti–Co": 2.52}, "neighbours": {"Ti1": "8 Ti (2 at 2.48 and 6 at 3.07 Å) and 6 Co at 2.52 Å", "Ti2": "5 Co (2 at 2.55, 1 at 2.56 and 2 at 2.75 Å) and 10 Ti (2 at 3.02, 4 at 3.03 and 4 at 3.07 Å)", "Co": "9 Ti at 2.52 to 2.75 Å and 2 Co at 2.84 Å"}, "lowest_mixture_of_other_formulas": [{"formula": "TiCo", "space_group": "Pm-3m", "share_of_atoms": 0.75, "formation_energy_eV_per_atom": -0.408, "structure_is_from": "the Materials Project"}, {"formula": "Ti", "share_of_atoms": 0.25}], "energy_above_that_mixture_meV_per_atom": 127}, "structure": {"cell": {"a": 7.225, "c": 4.968}, "sites": [["Ti", "4d", "1/3", "2/3", 0], ["Ti", "6g", 0.2409, 0, 0.25], ["Co", "6g", 0.5957, 0, 0.25]], "relaxed_in": "r²SCAN", "before_relaxation": {"source": "a calculated one from the Open Quantum Materials Database", "space_group": "P6_3/mcm", "cell": {"a": 7.271, "c": 4.909}, "sites": [["Ti", "4d", "1/3", "2/3", 0], ["Ti", "6g", 0.2397, 0, 0.25], ["Co", "6g", 0.5984, 0, 0.25]]}}, "notes_on_the_results": {"notes": ["Another structure of this formula, one from OQMD in space group P4/mmm, lies 116 meV per atom below the crystal. That structure has a formation energy of −0.296 eV per atom and 14.2 Å³ per atom, and is listed with 8 atoms in its primitive cell. On its own mesh of k-points, that structure's gap is zero in r²SCAN.", "The magnetic order is undecided, since the lowest states are too close to rank with confidence. DFT often gives a metal weak moments that the real one lacks, so this one's may not be real."]}, "run_times": {"relaxation_and_ground_state": ["The learned potential PET-OMat, first guess at the structure, which DFT may not use (16 atoms): 8 s on 4 vCPUs (AMD EPYC).", "r²SCAN single point, 3 runs (16 atoms): from 17 s (288 k-points, light settings) to 33 s (80 k-points, spin-polarised) on 4 vCPUs (Intel Xeon), summing to 75 s.", "r²SCAN single point, 51 runs (16 atoms, spin-polarised): from 15 s to 4.2 min (both of those: 288 k-points, light settings) on 16 vCPUs, summing to 79 min.", "r²SCAN relaxation (16 atoms, 200 k-points, spin-polarised, 6 steps): 47 s on 16 vCPUs (Intel Xeon).", "r²SCAN single point with band energies (16 atoms, 490 k-points, bands at 104 k-points, spin-polarised): 66 s on 16 vCPUs (Intel Xeon).", "Together these used 22 vCPU-hours."]}}